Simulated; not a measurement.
{"material": "amorphous SiO₂/largely crystalline HfO₂ with an oxide layer of 75% U and 25% Te", "family": "dipole layers between amorphous silica and largely crystalline hafnia", "design": {"dopant": "Te", "codopant": "U", "share": 75}, "added_cations_1e14_per_cm2": {"Te": 1.81, "U": 5.44}, "method": "Learned potentials made this structure. NEP89 quenched the two films, and PET-MAD relaxed them, and then, with every mass set to 25 u, melted the middle of the stack at 5000 K, held it at 3200 K for 4.5 ps, cooled it to 1400 K in 9 ps and then to 100 K, and relaxed it. r²SCAN at 500 eV (PAW, Γ point, dipole correction) then relaxed it for up to 12 steps, towards 0.12 eV/Å. Atoms tagged 0 stayed where the potentials put them, and those tagged 2 moved as one body. The undoped stacks' and crystalline oxides' values were calculated beforehand in the DFT code, with the same PAW files. A threshold shift is the vacuum step of a blank, which is the same stack with a layer of HfO₂, less this stack's.", "check_against_measurements": "This method missed its check: for six elements, differences between mean shifts were 0.32 V off, where 0.25 was allowed and predicting no change gives 0.44. That supports a large change's direction, and not its size. The other quantities are unchecked. No measured shift was compared for Te. No measured shift was compared for U.", "limits": "There is no silicon channel, gate metal or fixed charge, and the layer was put at the interface by hand. The potentials have no explicit long-range electrostatics. PET-MAD's energies favour large dipoles more than r²SCAN's do, so it probably exaggerates differences between layers. The slab's free faces can set its gap. The melt's height is fixed by an assumed volume for each oxide, which the added thickness mostly repeats.", "note": "This is one small glass. Its step scatters from glass to glass by 0.6 to 1.2 V, depending on the layer, so only the mean of many is a prediction. A state's shares are as the DFT code divides it among the atoms, and another division would give other shares.", "zero_of_the_shifts": "The blank only adds HfO₂ to HfO₂, which should shift nothing, yet its vacuum step lies 0.26 ± 0.05 V from that of the stack with no layer, for an unknown cause. So the zero of these shifts is unsure by about that much, and those from the blank were mostly more negative than the measured ones.", "threshold_shift_of_all_cells_V": {"mean": -0.305, "standard_error": 0.071, "cells": 121, "mean_from_the_stack_with_no_layer": -0.029}, "r2SCAN": {"vacuum_step_hafnia_less_silica_eV": -1.543, "slab_gap_eV": 1.365, "highest_filled_state_shares": {"O": 0.94, "Si": 0.0, "Hf": 0.03, "U": 0.02, "Te": 0.0}, "lowest_empty_state_shares": {"O": 0.11, "Si": 0.0, "Hf": 0.01, "U": 0.88, "Te": 0.0}, "threshold_shift_V": -0.159, "largest_force_left_eV_per_angstrom": 0.131, "dopants": {"Te": {"effective_coordination_number": 3.85, "oxygen_bond_angstrom": 2.008, "share_of_its_oxygens_on_Si": 0.43, "share_of_its_oxygens_on_Hf": 0.14}, "U": {"effective_coordination_number": 4.58, "oxygen_bond_angstrom": 2.005, "share_of_its_oxygens_on_Si": 0.11, "share_of_its_oxygens_on_Hf": 0.61}}, "Si_O_Si_bridges": 42, "oxygens_on_one_Si": 12, "O_O_bonds": 0}, "structure_from_the_learned_potentials": {"cell_angstrom": [10.5, 10.5, 30.0], "elements": "O O O O O Si Si Si Si O Si Si O O O O O O O O Si Si O O Si Si O O O O Si O O Si Si O O Si O O Si Si Si Si O Si O O O O O O Si Si O O O Si O O O O O Si O O O O O Si O O Hf O Hf Hf Hf Hf O O O O O O O O O O O Hf O O O O O O O O O O O O O O Hf Hf Hf O O O O O Hf Hf Hf O O O O O Hf Hf Hf Hf Hf Hf O Hf O Hf Hf O O O O O Hf Hf O O Hf O O O O O O O O O O O O O O U O O U U O O O Te U O O O O O Te U O U", "tags": "011010011110010011100101011000111100001111111011100001110000000000111001221111211121211221222121121212211212212121211212122122221122111121222112111111111111111111111111111111", "positions_angstrom": [[1.5, 6.109, 8.514], [8.517, 1.426, 11.998], [0.178, 8.254, 12.532], [9.453, 1.032, 5.187], [8.778, 2.608, 15.088], [4.208, 8.184, 6.192], [9.647, 2.476, 5.982], [9.234, 3.954, 14.349], [9.494, 8.086, 11.435], [4.14, 9.485, 10.708], [8.176, 4.596, 9.365], [3.072, 6.487, 8.38], [7.533, 4.379, 7.883], [8.47, 6.89, 11.874], [8.498, 3.562, 5.568], [2.8, 2.696, 7.506], [2.304, 1.544, 9.868], [9.565, 5.394, 9.171], [9.038, 3.87, 12.741], [9.347, 2.106, 7.545], [7.524, 4.675, 6.297], [9.301, 2.793, 11.569], [7.769, 8.031, 7.625], [3.06, 0.6, 14.551], [6.704, 9.218, 7.655], [0.001, 6.649, 8.829], [8.184, 5.133, 14.931], [3.265, 4.152, 5.422], [8.193, 6.123, 5.912], [9.105, 8.671, 5.386], [1.701, 1.629, 11.411], [8.227, 0.134, 16.486], [9.061, 0.562, 9.677], [5.236, 3.586, 15.922], [9.963, 10.041, 5.698], [0.976, 9.902, 5.179], [5.645, 8.907, 6.47], [2.952, 1.328, 8.37], [2.82, 2.211, 12.501], [5.429, 5.123, 15.42], [6.938, 6.397, 11.515], [4.323, 7.846, 10.977], [8.049, 0.315, 10.933], [3.18, 2.199, 14.108], [8.47, 9.337, 11.398], [2.338, 2.895, 5.949], [6.449, 0.503, 10.588], [3.642, 6.869, 9.858], [6.35, 5.851, 12.919], [3.351, 7.867, 7.545], [0.69, 3.065, 5.817], [9.98, 10.101, 7.32], [4.397, 5.188, 6.06], [5.194, 10.318, 9.779], [5.866, 9.092, 8.986], [0.263, 10.167, 17.308], [5.934, 4.643, 5.857], [2.359, 10.478, 5.794], [3.961, 5.355, 7.628], [3.424, 9.337, 5.372], [2.252, 0.192, 7.426], [2.692, 1.472, 5.199], [4.458, 0.77, 8.634], [8.807, 7.499, 6.518], [10.143, 7.243, 7.382], [4.354, 6.725, 5.445], [10.255, 7.732, 10.022], [8.575, 3.272, 10.189], [7.078, 5.381, 10.26], [9.003, 0.622, 8.102], [7.481, 0.161, 7.672], [3.63, 7.564, 12.399], [3.85, 4.866, 24.392], [5.0, 3.115, 24.817], [8.004, 8.338, 20.593], [0.226, 10.076, 19.44], [10.254, 6.462, 18.73], [2.61, 8.16, 20.72], [10.25, 3.125, 24.821], [10.37, 4.839, 20.056], [4.29, 7.655, 18.129], [1.414, 3.106, 21.158], [2.558, 3.123, 24.768], [1.284, 6.712, 21.196], [5.321, 4.866, 23.003], [2.545, 5.655, 16.218], [1.624, 10.099, 21.161], [5.32, 8.368, 23.001], [10.247, 10.124, 24.816], [5.229, 2.992, 18.903], [7.805, 10.122, 24.767], [7.847, 8.372, 22.809], [5.322, 1.369, 22.998], [4.282, 7.485, 15.407], [2.556, 10.12, 24.764], [9.451, 8.483, 18.893], [5.573, 10.261, 16.983], [2.6, 1.375, 22.809], [10.424, 2.563, 17.127], [2.598, 8.373, 22.804], [1.926, 7.624, 14.55], [4.998, 10.118, 24.814], [4.995, 6.616, 24.816], [9.275, 10.007, 20.941], [5.495, 6.636, 19.542], [1.186, 10.124, 23.291], [2.688, 1.606, 20.664], [7.849, 4.87, 22.812], [10.246, 6.621, 24.817], [1.751, 3.855, 18.562], [7.804, 6.625, 24.767], [6.549, 2.936, 16.658], [6.439, 3.119, 23.291], [0.017, 2.963, 19.15], [1.189, 3.125, 23.293], [4.259, 3.493, 17.251], [6.509, 6.863, 21.229], [7.85, 1.374, 22.81], [6.746, 10.138, 21.097], [7.808, 3.122, 24.768], [2.198, 4.898, 20.334], [3.848, 8.368, 24.39], [9.099, 8.371, 24.395], [8.132, 4.517, 20.447], [6.435, 6.618, 23.292], [9.102, 4.871, 24.396], [2.554, 6.623, 24.76], [3.854, 1.368, 24.392], [3.999, 1.193, 19.143], [1.12, 4.155, 16.44], [6.437, 10.12, 23.291], [0.07, 8.373, 23.005], [1.834, 6.333, 18.736], [3.776, 6.4, 20.514], [6.538, 1.339, 18.977], [6.701, 3.023, 21.093], [9.102, 1.374, 24.396], [8.375, 2.116, 16.964], [0.072, 1.377, 23.005], [2.599, 4.868, 22.807], [1.184, 6.622, 23.288], [1.799, 8.81, 19.008], [4.34, 9.315, 20.316], [0.07, 4.872, 23.003], [1.28, 1.316, 19.307], [6.627, 8.358, 19.109], [0.4, 2.616, 11.356], [9.27, 2.753, 21.007], [8.558, 6.45, 19.973], [9.041, 8.131, 14.663], [1.165, 0.194, 11.919], [6.202, 4.828, 19.244], [7.788, 7.479, 16.674], [2.095, 2.814, 15.154], [2.869, 9.541, 16.695], [7.156, 6.756, 14.768], [3.028, 4.935, 13.184], [4.63, 2.769, 14.612], [9.297, 8.95, 16.377], [2.469, 7.558, 17.1], [10.079, 5.166, 17.357], [6.408, 8.301, 14.267], [5.919, 7.558, 11.058], [1.787, 0.559, 16.107], [5.117, 9.914, 18.654], [0.164, 4.52, 14.742], [8.41, 3.426, 18.763], [0.669, 10.056, 14.826], [0.43, 7.548, 16.878], [3.807, 3.43, 20.312], [1.688, 9.192, 13.239], [3.637, 6.258, 14.2], [9.238, 1.059, 18.929], [7.954, 1.276, 20.607]]}, "structure_after_r2SCAN": {"cell_angstrom": [10.5, 10.5, 30.0], "elements": "O O O O O Si Si Si Si O Si Si O O O O O O O O Si Si O O Si Si O O O O Si O O Si Si O O Si O O Si Si Si Si O Si O O O O O O Si Si O O O Si O O O O O Si O O O O O Si O O Hf O Hf Hf Hf Hf O O O O O O O O O O O Hf O O O O O O O O O O O O O O Hf Hf Hf O O O O O Hf Hf Hf O O O O O Hf Hf Hf Hf Hf Hf O Hf O Hf Hf O O O O O Hf Hf O O Hf O O O O O O O O O O O O O O U O O U U O O O Te U O O O O O Te U O U", "tags": "011010011110010011100101011000111100001111111011100001110000000000111001221111211121211221222121121212211212212121211212122122221122111121222112111111111111111111111111111111", "positions_angstrom": [[1.5, 6.109, 8.514], [8.5, 1.383, 11.988], [0.126, 8.148, 12.526], [9.453, 1.032, 5.187], [8.524, 2.58, 14.896], [4.208, 8.184, 6.192], [9.647, 2.476, 5.982], [9.123, 3.91, 14.232], [9.416, 8.004, 11.446], [4.12, 9.472, 10.7], [8.205, 4.545, 9.332], [3.072, 6.487, 8.38], [7.533, 4.379, 7.883], [8.344, 6.837, 11.909], [8.498, 3.562, 5.568], [2.8, 2.696, 7.506], [2.242, 1.474, 9.834], [9.601, 5.321, 9.146], [8.97, 3.879, 12.615], [9.347, 2.106, 7.545], [7.524, 4.675, 6.297], [9.262, 2.742, 11.517], [7.769, 8.031, 7.625], [3.014, 0.249, 14.441], [6.704, 9.218, 7.655], [-0.008, 6.612, 8.816], [8.165, 5.148, 14.77], [3.265, 4.152, 5.422], [8.193, 6.123, 5.912], [9.105, 8.671, 5.386], [1.636, 1.528, 11.346], [8.252, -0.13, 16.144], [9.063, 0.51, 9.679], [5.161, 3.297, 15.769], [9.963, 10.041, 5.698], [0.976, 9.902, 5.179], [5.645, 8.907, 6.47], [2.952, 1.328, 8.37], [2.799, 1.941, 12.425], [5.467, 4.754, 15.167], [6.848, 6.345, 11.398], [4.316, 7.837, 10.936], [8.035, 0.267, 10.927], [3.118, 1.862, 14.024], [8.44, 9.287, 11.404], [2.338, 2.895, 5.949], [6.44, 0.471, 10.588], [3.631, 6.848, 9.848], [6.116, 5.739, 12.714], [3.351, 7.867, 7.545], [0.69, 3.065, 5.817], [9.98, 10.101, 7.32], [4.397, 5.188, 6.06], [5.182, 10.309, 9.772], [5.849, 9.092, 8.973], [0.287, 9.77, 17.122], [5.934, 4.643, 5.857], [2.359, 10.478, 5.794], [3.961, 5.355, 7.628], [3.424, 9.337, 5.372], [2.252, 0.192, 7.426], [2.692, 1.472, 5.199], [4.458, 0.77, 8.634], [8.807, 7.499, 6.518], [10.143, 7.243, 7.382], [4.354, 6.725, 5.445], [10.165, 7.655, 10.034], [8.566, 3.191, 10.119], [7.086, 5.336, 10.185], [9.003, 0.622, 8.102], [7.481, 0.161, 7.672], [3.645, 7.445, 12.34], [3.715, 4.358, 24.044], [4.865, 2.606, 24.469], [7.826, 7.876, 20.286], [0.117, 9.619, 19.249], [10.358, 6.144, 18.62], [2.522, 7.694, 20.409], [10.115, 2.616, 24.473], [10.349, 4.35, 19.797], [4.164, 7.229, 17.785], [1.352, 2.57, 20.822], [2.423, 2.614, 24.42], [1.187, 6.202, 20.798], [5.186, 4.358, 22.655], [2.588, 5.252, 15.698], [1.483, 9.587, 20.849], [5.184, 7.859, 22.652], [10.112, 9.615, 24.468], [5.25, 2.578, 18.599], [7.67, 9.614, 24.418], [7.712, 7.863, 22.461], [5.186, 0.861, 22.65], [4.56, 7.072, 14.993], [2.42, 9.611, 24.415], [9.218, 8.123, 18.556], [5.575, 9.735, 16.566], [2.464, 0.866, 22.46], [10.357, 2.176, 16.831], [2.462, 7.865, 22.456], [2.073, 7.578, 14.727], [4.862, 9.61, 24.465], [4.86, 6.108, 24.468], [9.121, 9.542, 20.679], [5.374, 6.167, 19.174], [1.05, 9.616, 22.942], [2.683, 1.137, 20.3], [7.713, 4.362, 22.463], [10.111, 6.112, 24.469], [1.718, 3.296, 18.31], [7.668, 6.116, 24.418], [6.359, 2.504, 16.573], [6.304, 2.61, 22.943], [-0.053, 2.488, 18.888], [1.054, 2.616, 22.944], [4.181, 3.36, 17.092], [6.401, 6.34, 20.871], [7.715, 0.865, 22.462], [6.587, 9.674, 20.791], [7.672, 2.614, 24.42], [2.165, 4.38, 20.025], [3.713, 7.859, 24.041], [8.963, 7.863, 24.046], [8.091, 4.12, 20.155], [6.3, 6.11, 22.944], [8.966, 4.362, 24.047], [2.419, 6.115, 24.411], [3.718, 0.86, 24.044], [3.943, 0.875, 18.658], [1.107, 3.864, 16.305], [6.301, 9.611, 22.943], [-0.066, 7.865, 22.656], [1.916, 5.723, 18.217], [3.691, 5.969, 20.2], [6.472, 0.814, 18.628], [6.574, 2.544, 20.702], [8.967, 0.865, 24.047], [8.306, 1.805, 16.676], [-0.064, 0.869, 22.656], [2.464, 4.36, 22.458], [1.049, 6.114, 22.94], [1.333, 8.02, 18.843], [4.021, 9.071, 19.872], [-0.066, 4.364, 22.654], [1.236, 0.799, 19.003], [6.428, 7.906, 18.835], [0.365, 2.532, 11.35], [9.148, 2.303, 20.723], [8.644, 6.069, 19.849], [9.01, 7.847, 14.522], [1.055, 0.077, 11.845], [6.234, 4.424, 18.938], [7.542, 7.443, 16.427], [2.003, 2.472, 15.016], [2.878, 9.306, 16.829], [7.084, 6.739, 14.487], [3.042, 4.654, 12.794], [4.556, 2.435, 14.497], [9.223, 8.62, 16.287], [2.379, 7.13, 16.65], [10.052, 4.787, 17.287], [6.499, 8.296, 13.841], [5.914, 7.561, 10.944], [1.77, 0.263, 16.104], [4.935, 9.498, 18.191], [0.105, 4.278, 14.641], [8.345, 2.988, 18.479], [0.633, 9.899, 14.69], [0.268, 7.123, 16.629], [3.772, 2.961, 20.051], [1.617, 9.19, 13.113], [3.812, 5.85, 13.841], [9.183, 0.624, 18.672], [7.826, 0.807, 20.278]]}, "run_times": ["melt and quench of 2 cells with the learned potential PET-MAD, 64 runs (174 atoms): 2,227 to 6,177 s each on 4 vCPUs (AMD EPYC, Intel Xeon).", "r²SCAN relaxation, 127 runs (174 atoms): 573 to 6,241 s each on 16 vCPUs (AMD EPYC, Intel Xeon).", "HSE06 single point, 4 runs (174 atoms): 844 to 1,177 s each on 16 vCPUs (AMD EPYC)."]}